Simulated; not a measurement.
{"formula": "TaMo2O6", "space_group": "P4_2nm", "property": "surface energy and band edges", "of": {"face": "(1 0 0)", "termination": "3 O, with TaMo2 at 0.95 Å beneath it as cut"}, "method": {"name": "r²SCAN+U (U = 2.7 eV on Mo) on a slab", "program": "dft", "known_error": "Magnets with a gap are untested, and on ten faces of other crystals ionisation energies were on average 0.8 eV too low in r²SCAN and 0.4 eV off in HSE06, and up to 1.7 and 1.1 too low. No slab in those tests had a U."}, "notes": ["Those differ slightly, which adds to the error of any difference between the runs, and can by itself fail a check.", "The slab was started in the crystal's magnetic order, and no other was tried at the face.", "The moments are sizes, for each element's outermost atoms, however deep those lie. Each is within a sphere whose radius is about 0.4 of its atom's shortest bond, so a change in that bond at the face changes the value by that alone.", "The cut breaks 8.9 Mo–O (2.01 to 2.09 Å) and 4.5 Ta–O (1.98 Å) bonds per nm², for the two new faces together.", "The slab is bare and stoichiometric. A learned potential (PET-OMat) chose its cut and starting positions, from which r²SCAN+U relaxed it, with its middle held. A reconstruction may have been missed.", "The values leave out spin–orbit coupling.", "The remaining notes are on the crystal's structure and ground state.", "The gap in r²SCAN+U may be too narrow, but a U on Mo or W can also open a gap in a crystal that is really a metal.", "r²SCAN+U can choose the wrong magnetic order, or give one to a crystal that really has none.", "With a U, an order of the d orbitals can distort a crystal far more than it really does."], "caution": "Some of these results are doubtful; see the notes after them.", "values": {"surface_energy_J_per_m2": 1.43, "ionisation_energy_eV": 6.21, "electron_affinity_eV": 5.27, "gap_at_face_eV": 0.94, "tensile_surface_stress_averaged_over_directions_N_per_m": 0.4, "outer_atoms_move_out_from_slab_middle_A": {"O": {"least": 0.02, "greatest": 0.15}}, "moment_within_spheres_of_topmost_atoms_μB": {"Mo": {"least": 0.92, "greatest": 1.66}}, "their_moment_within_spheres_in_the_crystal_μB": {"Mo": {"least": 1.2, "greatest": 1.69}}}, "structure": {"cell": {"a": 4.763, "c": 9.396}, "sites": [["Ta", "2a", 0, 0, 0], ["Mo", "2a", 0, 0, 0.3331], ["Mo", "2a", 0, 0, 0.664], ["O", "4c", 0.1898, 0.1898, 0.1588], ["O", "4c", 0.2012, 0.2012, 0.8394], ["O", "4c", 0.2064, 0.2064, 0.4931]], "relaxed_in": "r²SCAN+U (U = 2.7 eV on Mo)", "starting_structure": "a calculated one from the Alexandria database", "slab": {"atoms": 90, "thickness_A": 23.8, "surface_cell": {"a": 4.76, "b": 9.4, "gamma": 90.0}}}, "ground_state": {"method": "r²SCAN+U", "program": "dft", "energy_above_hull_meV_per_atom": 16, "magnetic_order": "antiferromagnetic"}, "notes_on_the_results": {"notes": ["A calculation of the band edges in HSE06 failed.", "In the slab's middle, the orbitals that have a U started from the crystal's own filling. Near its faces they went on from a thinner slab's, which had started from that too. The free atoms were slightly shaken. Some or all of the outer Mo ions ended in another filling than the crystal's. The outer ions' other fillings weren't searched, and one may lie lower.", "The remaining notes are on the crystal's structure and ground state.", "The crystal's relaxation began in space group P4_2/mnm with 18 atoms in the primitive cell, and didn't keep that symmetry.", "A U works against bonds between atoms of Mo or W, and favours moments in their place. In this crystal, atoms of Mo or W have moments, and their polyhedra share edges or faces. Not all such neighbours really bond. But if these do, their moments, their couplings and the gap may be false, and a form with shorter bonds may be more stable. An oxide may also seem much more stable than it is: of 36 with such moments, the U lowered the energy above the hull in 28, and by over 100 meV per atom in 11."]}, "run_times": {"this_property": ["The learned potential PET-OMat, first guess at the structure, which DFT may not use (18 atoms): 8 s on 4 vCPUs (Intel Xeon).", "The learned potential PET-OMat, screening and relaxations of candidate slabs, 4 runs: from 55 s (at most 96 atoms, 1 face) to 4.6 min (at most 96 atoms, 12 faces) on 16 vCPUs, summing to 9.2 min.", "r²SCAN+U relaxation in a fixed cell, 9 runs (spin-polarised): from 82 s (18 atoms, 144 k-points, 8 steps) to 18 min (90 atoms, 15 k-points, cell with vacuum, 13 steps) on 16 vCPUs (AMD EPYC), summing to 72 min.", "r²SCAN+U relaxation in a fixed cell (90 atoms, 32 k-points, spin-polarised, cell with vacuum, 8 steps): 13 min on 32 vCPUs (AMD EPYC).", "r²SCAN+U single point, 13 runs (spin-polarised): from 17 s (18 atoms, 150 k-points) to 14 min (90 atoms, 72 k-points, cell with vacuum) on 16 vCPUs (AMD EPYC), summing to 41 min.", "r²SCAN+U single point, 2 runs (90 atoms, 72 k-points, spin-polarised, cell with vacuum): 15 to 18 min each on 32 vCPUs (AMD EPYC).", "r²SCAN+U single point with band energies, 2 runs (90 atoms, bands at 22 k-points, spin-polarised, cell with vacuum): 6.5 min (18 k-points) and 19 min (72 k-points) on 16 vCPUs (AMD EPYC).", "r²SCAN+U single point with band energies, 2 runs (18 atoms, bands at 1 k-point, spin-polarised): 23 s (75 k-points) and 39 s (108 k-points) on 4 vCPUs (AMD EPYC).", "HSE06 single point with band energies (18 atoms, 75 k-points, bands at 4 k-points, spin-polarised): 2.5 min on 16 vCPUs (AMD EPYC).", "PBEsol+U single point, 2 runs (18 atoms, 18 k-points, spin-polarised): 8 to 14 s each on 4 vCPUs.", "PBEsol+U search for the lowest filling of the orbitals (18 atoms, 18 k-points, spin-polarised, light settings): 63 s on 4 vCPUs (Intel Xeon Platinum 8375C).", "HSE06 single point with band energies (18 atoms, 75 k-points, bands at 5 k-points, spin-polarised): 6.0 min on 16 vCPUs (AMD EPYC).", "HSE06 single point, unfinished (54 atoms, 8 k-points, spin-polarised, cell with vacuum): 20 h on 16 vCPUs (AMD EPYC).", "r²SCAN+U single point (90 atoms, 18 k-points, spin-polarised, cell with vacuum): 23 min on 16 vCPUs (AMD EPYC).", "HSE06 single point (54 atoms, 10 k-points, spin-polarised, cell with vacuum): 2.8 h on 16 vCPUs (AMD EPYC).", "Together these used 437 vCPU-hours.", "These runs were for 4 cuts of its faces together."]}}